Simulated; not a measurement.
{"formula": "SrPtSbO6", "space_group": "P312", "property": "plasma frequency and Fermi velocity", "method": {"name": "r²SCAN", "program": "The DFT code and BoltzTraP2 26.3.1", "known_error": "In our tests on 28 metals, its plasma frequencies missed the measured ones by 13% in the median and were mostly too high, most of all in the magnets Fe and FeSn, at 1.7 and 2.6 times the measured."}, "notes": ["BoltzTraP2 interpolated the bands from 549 irreducible k-points. The sums over the Fermi surface are at 300 K, without spin–orbit coupling. The plasma frequency is Drude's, unscreened. All electrons are taken to have one mean free path λ, which isn't calculated. Correlations that make electrons heavier are left out.", "These are the figures of the magnetic order that is given, and can change much with that order.", "The remaining notes are on the crystal's structure and ground state.", "Without a U, r²SCAN can turn an insulating oxide or halide with moments into a metal.", "r²SCAN can give a metal moments that are too large, or that the real one lacks, and can choose the wrong order."], "caution": "The crystal's structure or ground state is in some doubt; see the notes after the results.", "structure": {"cell": {"a": 5.263, "c": 5.395}, "sites": [["Sr", "1a", 0, 0, 0], ["Pt", "1d", "1/3", "2/3", 0.5], ["Sb", "1f", "2/3", "1/3", 0.5], ["O", "6l", 0.0024, 0.3713, 0.2982]], "relaxed_in": "r²SCAN", "starting_structure": "a calculated one from the Alexandria database"}, "values": {"plasma_frequency_eV": 0.92, "rms_fermi_velocity_1e5_m_per_s": 0.9, "resistivity_times_mean_free_path_1e-16_ohm_m2": 55.4, "lowest_plasma_frequency_eV": 0.81, "highest_plasma_frequency_eV": 0.96, "resistivity_times_mean_free_path_along_best_axis_1e-16_ohm_m2": 51.3, "resistivity_times_mean_free_path_along_worst_axis_1e-16_ohm_m2": 65.7, "spin_polarisation_of_current_percent": -100}, "ground_state": {"method": "r²SCAN", "program": "dft", "energy_above_hull_meV_per_atom": 51, "magnetic_order": "ferromagnetic"}, "notes_on_the_results": {"notes": ["The plasma frequency is 0.96 eV in the ab plane and 0.81 along c, with a root mean square of 0.92.", "The resistivity times λ is 51.3 × 10⁻¹⁶ Ω m² in the ab plane and 65.7 along c, with a harmonic mean of 55.4.", "The mean plasma frequency is 0.01 eV for the majority spin and 0.92 eV for the minority spin, which add in squares. In these sums the two spins have 0.00 and 0.57 states per eV and atom. With one relaxation time, the current's spin polarisation is 100%, in favour of the minority spin.", "The remaining notes are on the crystal's structure and ground state.", "The Pt ions lie on a symmetry axis and, by a rough count from the net moment, may have their d level partly filled. Uniform strains that split it led to no clearly lower state, but no run started from a Jahn–Teller distortion that alternates from ion to ion. So r²SCAN could have missed a gap that needs such a distortion, or an order of the orbitals or charges."]}, "run_times": {"this_property": ["r²SCAN single point with band energies, 5 runs (9 atoms, 1,440 k-points, spin-polarised): from 28 s (bands at 88 k-points) to 49 s (bands at 549 k-points) on 16 vCPUs (AMD EPYC), summing to 3.0 min.", "BoltzTraP2, band interpolation and Boltzmann transport, 3 runs (9 atoms, 5 bands): from 3 s (88 irreducible k-points) to 4 s (549 irreducible k-points) on 4 vCPUs (AMD EPYC), summing to 10 s.", "Together these used 49 vCPU-minutes."]}}